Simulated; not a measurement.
{"film": "amorphous In₂O₃", "defect": "one added H", "method": "Plane-wave PAW DFT in VASP 6.6.1, with the potentials In_d, Ga_d_GW, Zn, O and H, at 450 eV, in a periodic amorphous cell of about 72 metal atoms, made self-consistent at the one k-point (¼, ¼, ¼). Each run begins with a rough one in PBEsol, which in a charged cell gives a BRMIX warning, as it starts from neutral atoms. Every run is a single point at a structure that r²SCAN relaxed in our DFT code, in a cell that a learned potential had quenched. A defect's structure is a minimum from a search about one site. It needn't be the lowest there, nor its charge the stable one. The cell has one defect for about 100 O, and a uniform background cancels any charge. Its O are matched to the perfect film's by the least movement, which also names any vacant site, and a distance from the defect is from the nearest of that site and its H. The O K edge is the absorption of X-rays by one O's 1s electron, in the dipole approximation, as the mean of three polarisations. The cell is made self-consistent, without spin, with a whole 1s electron or half of one taken from that O and from the cell, in the meta-GGA r²SCAN or LAK. With that density held, the empty levels are found at four special k-points. A line's energy is its level, plus the cost in total energy of the whole hole in the same functional, plus one constant for each method, which puts crystalline ZnO's highest peak at 537.6 eV, the median of seven published spectra, which span 1.1 eV. Lines are Gaussians, 1 eV wide at half height, and there are no vibrations or excitations of a second electron. Everything is for 528 to 548 eV. The edge is where the cross-section first reaches 0.25 Mb, the mean energy is weighted by it, and a peak is a maximum that stands out by 3% of the highest. An initial-state shift is the depth of r²SCAN's 1s level with no hole, less the mean in the perfect cell. For that, the levels of the half of the atoms that lie furthest from the defect are aligned with the perfect cell's. The O is the hydroxyl's, or at a vacancy the one within 4 Å whose level the vacancy changes most, up or down. It's compared with the O at the same site of the perfect film. A film's spectrum would be the mean over all its O. The initial-state shifts aren't corrected for the charged defect's periodic images or background. In, Ga and Zn count as bonded to O within 2.65, 2.35 and 2.5 Å, and to H within 2.45, 2.2 and 2.25, and H to O within 1.3.", "film's_making": "The film is modelled by 7 cubic, periodic and stoichiometric cells of 180 atoms, with no surface and no hydrogen of their own. A learned potential cooled each from a melt, at 30 K/ps from 1,900 to 700 K, at no pressure. Most compositions were cooled more slowly, but those like this one then tend to crystallise. 5 more of this film's cells were dropped for beginning to crystallise. r²SCAN relaxed the cells to zero pressure, though a cube keeps a shear stress of about 1 GPa, and aged them: it put a vacancy (neutral, and +2) or a proton at each O, or a hydride beside each metal atom, relaxed, undid that and relaxed again, and kept any form that was over 0.04 eV lower with no O–O or metal–metal bond. A wider search can still find lower ones. A sputtered or ALD film isn't made so, and its structure may differ.", "known_errors": "At three sites in r²SCAN with a whole hole, a 3×3×3 mesh in place of the four k-points changed the cross-section by 1% on average, and moved the edge and peaks by at most 0.1 eV, though a faint peak can come or go. No larger cell was tried, and no second code has repeated a spectrum.", "lab_check": "Six measured peaks of crystalline β-Ga₂O₃, In₂O₃ and Mg(OH)₂ were compared with our nearest ones. On the scale that we had fixed beforehand, from the highest peaks of ZnO and MgO, r²SCAN's with a whole hole were 1.0 eV off on average, or 30% of the peaks' spacing, which misses our bar of 15%. That matched different peaks of MgO, so after seeing the spectra we set the scale here on ZnO alone. On it the miss is 0.5 eV (15%) with a whole hole in either functional, which is no fresh test. Half a hole does as well on the oxides, but gives no separate first peak in the hydroxide. The heights weren't checked, and we found no measured spectrum of a film like these or of a defect.", "series": "O K edges: added H atoms in amorphous In₂O₃", "cell": {"name": "cell 2, site 152", "atoms_with_no_defect": "In72 O108", "side_Å": 13.55, "film's_density_g/cm³": 6.77}, "charge": "+1", "hydrogen_is": "a hydroxyl", "atoms_within_4_Å_of_the_defect_or_described_below,_by_their_numbers_in_this_cell,_xyz_in_Å": "H 180: 0.00 0.00 0.00; O 142: 0.79 0.27 0.50; O 170: -0.46 -1.84 -0.75; In 4: 1.63 -1.96 -0.36; In 41: 1.77 1.56 -1.06; In 42: 0.26 0.03 2.62; O 165: 0.16 1.63 -2.30; O 156: 2.40 -0.46 -1.63; O 109: -1.24 1.51 2.37; O 152: -0.95 -1.70 2.40; In 55: -2.01 -2.28 0.59; O 91: -3.06 -0.51 0.33; O 77: -1.67 2.91 -0.03; In 0: -2.95 1.50 0.99; In 10: -1.30 -1.92 -2.67; In 9: -0.12 3.27 1.55; O 121: -2.19 0.02 -2.89; O 123: 1.33 3.44 -0.19; O 115: 2.24 -0.52 2.96; O 113: 1.26 -3.32 1.29; In 54: -1.29 3.08 -2.02", "O": "atom 142", "is": "a hydroxyl's O", "neighbours_(and_how_many_O_each_metal_has)": "In at 2.19 Å (5 O), In at 2.25 Å (5 O), In at 2.54 Å (6 O); H at 0.978 Å", "from_the_defect_Å": 0.98, "in_the_perfect_film": "In at 2.08 Å (5 O), In at 2.11 Å (5 O), In at 2.19 Å (6 O)", "moved_from_there_Å": 0.27, "initial-state_shift_in_r²SCAN_eV": 1.08, "of_which_the_change_from_the_perfect_film_eV": 1.56, "absorption_in_the_perfect_film": {"cross-section_in_Mb_at_every_0.5_eV_from_528_eV": {"r²SCAN, whole hole": "0.00 0.00 0.00 0.01 0.04 0.13 0.28 0.50 0.75 0.90 0.88 0.72 0.55 0.53 0.66 0.68 0.57 0.59 0.60 0.58 0.58 0.57 0.58 0.60 0.57 0.51 0.45 0.40 0.36 0.34 0.34 0.35 0.38 0.39 0.40 0.38 0.37 0.40 0.42 0.40 0.36", "r²SCAN, half a hole": "0.00 0.00 0.01 0.04 0.10 0.18 0.31 0.48 0.68 0.91 1.03 0.86 0.64 0.66 0.80 0.75 0.71 0.73 0.71 0.70 0.69 0.68 0.70 0.72 0.71 0.65 0.58 0.49 0.44 0.42 0.42 0.43 0.43 0.45 0.44 0.41 0.44 0.47 0.45 0.41 0.41", "LAK, whole hole": "0.00 0.00 0.00 0.01 0.05 0.15 0.30 0.51 0.75 0.88 0.87 0.72 0.59 0.61 0.69 0.62 0.53 0.57 0.57 0.54 0.54 0.54 0.54 0.55 0.54 0.50 0.44 0.39 0.36 0.34 0.34 0.35 0.38 0.39 0.40 0.38 0.37 0.40 0.41 0.38 0.35"}, "peaks_in_eV_(and_Mb)": {"r²SCAN, whole hole": "532.7 (0.92), 535.3 (0.70), 536.8 (0.61), 545.1 (0.40), 547.0 (0.42)", "r²SCAN, half a hole": "532.9 (1.03), 535.1 (0.81), 539.6 (0.72), 546.6 (0.47)", "LAK, whole hole": "532.7 (0.90), 535.0 (0.69), 536.7 (0.58), 545.0 (0.40), 546.8 (0.42)"}, "edge_eV": {"r²SCAN, whole hole": 530.92, "r²SCAN, half a hole": 530.79, "LAK, whole hole": 530.86}, "mean_energy_eV": {"r²SCAN, whole hole": 538.31, "r²SCAN, half a hole": 538.34, "LAK, whole hole": 538.25}}, "absorption_with_the_defect": {"cross-section_in_Mb_at_every_0.5_eV_from_528_eV": {"r²SCAN, whole hole": "0.00 0.00 0.00 0.00 0.00 0.00 0.00 0.00 0.02 0.07 0.19 0.39 0.66 0.86 1.10 1.49 1.51 1.09 0.69 0.53 0.59 0.76 0.82 0.72 0.70 0.71 0.62 0.55 0.50 0.44 0.40 0.38 0.37 0.38 0.40 0.39 0.38 0.39 0.39 0.38 0.35", "r²SCAN, half a hole": "0.00 0.00 0.00 0.00 0.00 0.00 0.00 0.02 0.05 0.12 0.22 0.38 0.58 0.72 0.79 0.76 0.84 1.19 1.20 0.82 0.73 0.90 0.93 0.88 0.93 0.90 0.83 0.78 0.68 0.59 0.55 0.53 0.50 0.51 0.50 0.48 0.46 0.45 0.45 0.41 0.40", "LAK, whole hole": "0.00 0.00 0.00 0.00 0.00 0.00 0.00 0.00 0.01 0.06 0.17 0.37 0.64 0.91 1.27 1.65 1.43 0.93 0.62 0.50 0.54 0.71 0.80 0.70 0.67 0.68 0.61 0.53 0.49 0.44 0.40 0.38 0.37 0.38 0.39 0.39 0.38 0.39 0.40 0.38 0.35"}, "peaks_in_eV_(and_Mb)": {"r²SCAN, whole hole": "535.7 (1.58), 538.9 (0.83)", "r²SCAN, half a hole": "536.7 (1.28), 538.8 (0.95), 540.1 (0.94)", "LAK, whole hole": "535.6 (1.66), 538.9 (0.80)"}, "edge_eV": {"r²SCAN, whole hole": 533.17, "r²SCAN, half a hole": 533.11, "LAK, whole hole": 533.23}, "mean_energy_eV": {"r²SCAN, whole hole": 539.14, "r²SCAN, half a hole": 539.72, "LAK, whole hole": 539.11}}, "change_from_the_perfect_film_eV": {"edge": {"r²SCAN, whole hole": 2.26, "r²SCAN, half a hole": 2.32, "LAK, whole hole": 2.37}, "mean energy": {"r²SCAN, whole hole": 0.83, "r²SCAN, half a hole": 1.38, "LAK, whole hole": 0.86}}, "run_times": ["r²SCAN ground state, with core levels and field gradients, in VASP, 2 runs (180 to 181 atoms): 437 to 587 s each on 16 vCPUs (AMD EPYC).", "r²SCAN single point with a core hole, and its absorption at that density, in VASP, 2 runs (180 to 181 atoms): 2,675 to 2,710 s each on 16 vCPUs (AMD EPYC).", "r²SCAN single point with half a core hole, and its absorption at that density, in VASP, 2 runs (180 to 181 atoms): 1,662 to 2,846 s each on 16 vCPUs (AMD EPYC, Intel Xeon).", "LAK single point with a core hole, and its absorption at that density, in VASP, 2 runs (180 to 181 atoms): 1,837 to 2,834 s each on 16 vCPUs (Intel Xeon).", "LAK ground state, with core levels and field gradients, in VASP, 2 runs (180 to 181 atoms): 774 to 780 s each on 16 vCPUs (AMD EPYC, Intel Xeon)."]}